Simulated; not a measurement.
{"formula": "ScCrBr6", "space_group": "P-31c", "property": "relaxed structure and formation energy", "method": {"name": "r²SCAN+U+rVV10 (U = 1 eV on Cr)", "program": "dft", "known_error": "On oxides and halides with a U in our tests, it missed measured formation enthalpies by 0.03 eV per atom and volumes by 2% on average. Its competing phases and elements may have used any of our builds. Put on one zero, their energies agreed within 0.13 meV per atom in nine of ten, but about one magnetic run in fifty ended in another state."}, "notes": ["A learned potential took the relaxation's first steps, and DFT finished it. No distortion of lower symmetry was looked for, except any that an order of spins or orbitals brings, so the crystal may be unstable against one.", "The hull is built from a list of measured and predicted phases of these elements, in the same method. Most of those were relaxed by a learned potential and then loosely by DFT, which in a few left the potential's cell as it was.", "The energies of the metals with a U, and of O₂, F₂ and Cl₂, each have a shift that is fitted to measured formation enthalpies.", "Through its 6 Br, Sc shares edges with 3 Cr. Through its 6 Br, Cr shares edges with 3 Sc.", "Our list of phases has no other structure of this formula, so none was compared.", "In our tests on five chlorides and bromides, the gap in r²SCAN with a U was up to 1.5 eV too narrow.", "r²SCAN+U+rVV10 can choose the wrong magnetic order, or give one to a crystal that really has none."], "caution": "Some of these results are doubtful; see the notes after them.", "values": {"formation_energy_eV_per_atom": -1.463, "energy_above_hull_meV_per_atom": 12, "band_gap_eV": 2.34, "gap_is_direct": false, "least_direct_gap_eV": 2.38, "density_g_per_cm3": 4.2, "volume_Å3_per_atom": 28.48, "magnetic_order": "antiferromagnetic", "kind_of_order_is_decided_in_this_method": false, "net_moment_μB_per_formula_unit": 0.0, "dimensions_of_bonding": 2, "is_polar": false, "nearest_neighbours_Å": {"Cr–Br": 2.52, "Sc–Br": 2.64}, "neighbours": {"Sc": "6 Br at 2.64 Å [ScBr₆ octahedron, angles 84 to 93°]", "Cr": "6 Br at 2.52 Å [CrBr₆ octahedron]", "Br": "1 Cr at 2.52 Å and 1 Sc at 2.64 Å (Cr–Br–Sc 93°)"}, "shortest_distances_of_other_pairs_Å": {"Sc–Cr": 3.75}, "lowest_mixture_of_other_formulas": [{"formula": "CrBr3", "space_group": "R-3", "share_of_atoms": 0.5, "formation_energy_eV_per_atom": -0.996, "structure_is_from": "the Materials Project"}, {"formula": "ScBr3", "space_group": "R-3", "share_of_atoms": 0.5, "formation_energy_eV_per_atom": -1.954, "structure_is_by_analogy": true}], "energy_above_that_mixture_meV_per_atom": 12}, "structure": {"cell": {"a": 6.495, "c": 12.47}, "sites": [["Sc", "2c", "1/3", "2/3", 0.25], ["Cr", "2a", 0, 0, 0.25], ["Br", "12i", 0.0096, 0.3195, 0.1314]], "relaxed_in": "r²SCAN+U+rVV10 (U = 1 eV on Cr)", "before_relaxation": {"source": "a calculated one, made by putting other elements into a structure from the Materials Project or the Crystallography Open Database and relaxing it with the learned potential PET-OMat", "space_group": "P-31c", "cell": {"a": 6.634, "c": 14.272}, "sites": [["Sc", "2c", "1/3", "2/3", 0.25], ["Cr", "2a", 0, 0, 0.25], ["Br", "12i", 0.0194, 0.3181, 0.1458]]}}, "notes_on_the_results": {"notes": ["The strongest bonds, judged by their lengths, form layers, and the shortest contact between those is Br–Br at 3.86 Å.", "The formation energy is relative to hcp Sc (ferromagnetic in r²SCAN+rVV10, unlike the real metal; the moments lower that metal by about 40 meV per Sc atom), Cr's fitted energy and solid Br₂.", "The magnetic order is undecided, since the lowest states are too close to rank with confidence.", "The gap depends on the order: in r²SCAN+U+rVV10 and on the same k-points, another state, with a net moment of 3.0 μB per formula unit, has a gap that is 0.10 eV narrower.", "Occupations of the d shells' natural orbitals, out of 1 for each spin, with U = 1 eV on Cr: Cr, majority 0.99 × 3, 0.42 × 2 and minority 0.26 × 2, 0.07 × 3.", "The band gap is indirect, from Γ to a point near k = (0.2, 0.2, 0.17). The least direct gap lies at a point near k = (0.2, 0.2, 0.17). Here k is in the reciprocal axes of the conventional cell."]}, "run_times": {"relaxation_and_ground_state": ["r²SCAN+U+rVV10 single point, 3 runs (spin-polarised): from 6 s (16 atoms, 32 k-points) to 24 s (32 atoms, 16 k-points, light settings) on 16 vCPUs, summing to 43 s.", "r²SCAN+U+rVV10 single point, 2 runs (spin-polarised, light settings): 15 s (16 atoms, 32 k-points) and 35 s (32 atoms, 16 k-points) on 4 vCPUs (Intel Xeon).", "r²SCAN+U+rVV10 relaxation, 2 runs (16 atoms, 32 k-points, spin-polarised): 19 s (2 steps) and 27 s (7 steps) on 4 vCPUs (Intel Xeon 6975P-C).", "r²SCAN+U+rVV10 relaxation, 2 runs (16 atoms, 108 k-points, spin-polarised, 2 steps): 9 to 11 s each on 16 vCPUs (AMD EPYC).", "r²SCAN+U+rVV10 single point, 2 runs (16 atoms, 32 k-points, light settings): 10 s and 22 s (spin-polarised) on 4 vCPUs (Intel Xeon).", "r²SCAN+U+rVV10 single point, 8 runs (spin-polarised, light settings): from 6 s (16 atoms, 75 k-points) to 52 s (32 atoms, 54 k-points) on 16 vCPUs, summing to 2.8 min.", "r²SCAN+U+rVV10 single point with band energies, 3 runs (16 atoms, 108 k-points, spin-polarised): from 15 s (bands at 31 k-points) to 24 s (bands at 22 k-points) on 16 vCPUs, summing to 54 s.", "Together these used 84 vCPU-minutes."]}}